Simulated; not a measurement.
{"title": "A matched pair for the selective deposition of Ru: Ru(EtCp)₂, with no inhibitor, on H-covered Co and on SiOCH", "precursor": "Ru(EtCp)₂ [bis(ethylcyclopentadienyl)ruthenium]", "co-reactant": "H₂ [hydrogen]", "series": ["Selective deposition: Ru(EtCp)₂ [bis(ethylcyclopentadienyl)ruthenium], with no inhibitor, on two surfaces. The first is each member in turn, and the second is methylated amorphous SiO₂ (a model of SiOCH), with 2.8 Si–CH₃ and 1.4 OH per nm²"], "method": "Plane-wave PAW DFT, on periodic slabs. Learned potentials quenched any glass and proposed the poses and paths, and r²SCAN+rVV10 refined the lowest, so it gives the structures, bond lengths and charges. The other functionals' energies are single points on those structures, with hybrids only where the slab has a gap. A lower pose or path may exist, and only a few sorts of first reaction were searched.", "known_errors": "Such calculations failed our test of whether they predict a measured selectivity. A kinetic rule, which we fixed beforehand, turned their energies into a call of growth on one surface, on the other, or with no selectivity. It was right for 22 of 50 published cases (44%), where always saying “no selectivity” is right for 25. Of the 25 selective cases it got 6 and had 3 backwards, and it called 9 of the other 25 selective. Where all the functionals agreed it was right for 19 of 38. On 24 further cases it got 11, as does that same guess. This tests the slabs, the energies and that rule together, and says nothing of any one energy's accuracy. The simpler comparisons of rates that are given here weren't tested themselves, and neither they nor the methods' agreement should be read as a forecast of whether or where a film grows. Each surface is one small, ideal patch, which is taken to stay as it is. A rate is that of the most reactive site that was found, however scarce, so a face with few such sites can seem as reactive as one with many. Steps, grain boundaries, dirt, later reactions, the precursor's decomposition in the gas and the growth of nuclei are left out, so a ratio of first steps' rates isn't a film's selectivity. This method's transition states missed our check against measurements: r²SCAN+rVV10 put 18 of 19, mostly of small molecules on silicon and metals, lower against the gas than experiments do, and was off by 0.38 eV on average (76% of their mean size, or 3.7 decades in a rate at 250 °C), and rev-vdW-DF2 by 0.30 eV (59%). A second check judged r²SCAN+rVV10's mean errors by pass marks that we fixed beforehand. Its measurements are mostly of small molecules, and its desorptions mostly of weakly bound ones, near 200 K. The 55 free-energy barriers to desorption from metals were 22% off, mostly too high, which passes, but is no better than guessing one value for all (rev-vdW-DF2 was 30% off, mostly too low, and misses). Without Au and Ag r²SCAN+rVV10's error is 32%, which would miss. The 31 on bare oxides and graphite were 18% off, which passes (rev-vdW-DF2 was 29% off, and misses). The 20 prefactors of desorption were 1.5 decades off, mostly too high, which only just passes, but is no better than guessing one value for all. The 16 free-energy barriers to a first reaction on metals were 26% off, mostly too low, which misses (rev-vdW-DF2 was 26% off, mostly too low, and misses). The 14 free-energy barriers to a layer's decomposition on metals were 51% off, mostly too high, which misses, and is no better than guessing one value for all (rev-vdW-DF2 was 50% off, and misses). The worst was four times too high, in a perfect layer that left its fragments no free site, and 3 more layers gave no value. The 10 chances that a precursor reacts at a collision were 4.2 decades off, too high in 8, which misses, and is no better than guessing one value for all (rev-vdW-DF2 was 4.0 decades off, too high in 8, and misses). About half of those references are our estimates from the dose that saturates a face, whereas the calculation is for its best site. The 12 chances that H₂ or CH₄ reacts at a collision with a metal were 1.6 decades off, too high in 12, which passes (rev-vdW-DF2 was 1.0 decades off, too high in 10, and passes). The 43 full layers' densities were 27% off, which misses. On metals the outcome was right for 42 of 43 molecules that react on heating, and 18 of 27 that leave whole, which misses. Another 5 of its slowest cases hadn't ended. No rate was checked for a precursor of Mo, Ru or Hf, on a native oxide, or for any precursor on a layer. The SiOCH slab may not be in its lowest form. ", "definitions": "Energies are electronic ones, in eV, with no zero-point term. A binding energy, a top and a reaction energy count from the surface and the molecule apart, and are negative where they lie lower. A reaction's top is its highest saddle, or what stands in for one, and its products may lie higher still. Its barrier is that top above the whole molecule's bound state, as it's given. No barrier was searched between that state and the gas or a path's start, so the desorption barrier is taken as the binding's size. A reaction's values are those of the site where its path was followed, and its product may lie lower at another. A table of the fastest reaction's rates takes each method's own fastest at each temperature. A star marks what is bound to the surface, and ·H a molecule or ligand that has taken up a hydrogen.", "rates": {"about": "Rates are by transition-state theory, from each named method's energies on r²SCAN+rVV10's structures, with a value for each temperature. The spread is the range of the methods' logarithms. rev-vdW-DF2 and optB88-vdW are close kin, so their agreement shows little. Gases are ideal, with their translation, rigid rotation, symmetry number and spin. Calculated vibrations are r²SCAN+rVV10's harmonic ones, of the whole molecule and of the surface's light atoms that it engages. A small imaginary one counts as real, and any under 50 cm⁻¹ is raised to that. Estimated vibrations come from a rule of ours, which turns a gas's rigid motions into soft vibrations and is fitted to calculated ones, so their prefactors are only typical ones. On 919 calculated states, most of them outside that fit, it misses the free energy's thermal part by 12% on average (about 13-fold in a rate at 280 °C), and by far more with bulky ligands, so it's shifted to match a like calculated state where there is one. Every site is taken to cover 0.2 nm², to match the calculated one, to ignore its neighbours and to trap each molecule that strikes it while it's empty. Desorption follows from that by detailed balance. “At once” marks a constant over kT/h, about 10¹³ s⁻¹, where this theory fails and no spread is given. A reaction's rate is how fast an unreacted site is converted for good, if that were its only reaction. A product can fall back until its by-product leaves, or until a further step uses it up, which is assumed to take a second. Only the time that a site spends unreacted is counted, so a rate can exceed that step's. An H atom that splits off an arriving molecule on a metal is assumed not to return. The rate includes the wait for a molecule, so it can't exceed the collisions, and methods that all reach that limit may still differ on the barrier. Tunnelling, other conformers and a weakly bound molecule's free gliding are left out, so the spread isn't the whole error. These are single steps on an ideal face, and not rates of growth.", "celsius": [150, 250, 350], "pressures_Pa": {"precursor": 10, "co-reactant": 100}}, "surfaces": {"H-covered Co": {"is": "Co(0001), with a full layer of H in fcc hollows", "work_function_eV": {"r²SCAN+rVV10": 4.83}}, "SiOCH": {"is": "methylated amorphous SiO₂ (a model of SiOCH), with 2.8 Si–CH₃ and 1.4 OH per nm²", "note": "This is one patch of 1.5 nm² of one glass, whose sites differ from each other and from other patches'. It has strained small rings, and hollows about 5 Å deep. Its methyls are all on top, where a real low-k film also has them inside, and often pores.", "slab's_band_edges_from_the_vacuum_eV": {"r²SCAN+rVV10": {"highest_filled": -7.73, "lowest_empty": -1.43}, "HSE06-D3(BJ)": {"highest_filled": -8.57, "lowest_empty": -1.24}}}}, "precursor_on_the_clean_surfaces": {"H-covered Co": {"cell": "0.84 nm², 80 atoms before the gas, 3×3 k-points and 510 eV", "doubts": ["A ligand's leaving with one of the face's H wasn't among the sorts that were searched, and its top might be lower.", "Some of these results are doubtful; see the notes after them."], "whole_molecule": {"held_by": "no bond or hydrogen bond, going by distances", "shortest_distances_Å": {"its H to the face's Co": 2.81}, "bader_charge_of_the_bound_molecule_e": 0.03, "binding_energy_eV": {"r²SCAN+rVV10": -0.97, "rev-vdW-DF2": -0.9, "optB88-vdW": -1.18, "spread": "0.28 eV (29%)"}, "vibrations": "calculated", "desorption": {"log10_prefactor_per_second_at_250_C": 17.1, "log10_rate_constant_per_second": {"r²SCAN+rVV10": [6.6, 8.6, 10.0], "rev-vdW-DF2": [7.5, 9.3, 10.6], "optB88-vdW": [4.1, 6.6, 8.2], "spread": [3.4, 2.7, 2.4]}}}, "fastest_reaction_by_r²SCAN+rVV10_at_250_C": {"equation": "Ru(EtCp)₂ → C₁₄H₁₇Ru* + H*, by C–H scission", "doubts": ["Some of these results are doubtful; see the notes after them."], "sort": "scission of one of its C–H bonds", "lengths_at_its_top_Å": {"C–H, parting": 1.86}, "bader_charge_of_the_gas's_atoms_at_its_end_e": -0.3, "barrier_eV": {"r²SCAN+rVV10": 1.98, "rev-vdW-DF2": 2.04, "optB88-vdW": 2.15, "spread": "0.17 eV (9%)"}, "top_eV": {"r²SCAN+rVV10": 1.01, "rev-vdW-DF2": 1.14, "optB88-vdW": 0.96, "spread": "0.18 eV (18%)"}, "reaction_energy_eV": {"r²SCAN+rVV10": 0.96, "rev-vdW-DF2": 1.09, "optB88-vdW": 0.91, "spread": "0.18 eV (19%)"}, "vibrations": "calculated", "log10_prefactor_per_second_at_250_C": 12.6, "notes_on_the_results": {"doubts": ["By r²SCAN+rVV10 at 250 °C its H could return within a second, so its rate holds only if that H is carried off.", "On its path the molecule comes near its periodic image, so the values include that contact."]}}, "log10_rate_of_the_fastest_reaction_per_site_per_second": {"r²SCAN+rVV10": [-12.1, -10.0, -8.5], "rev-vdW-DF2": [-13.7, -11.2, -9.5], "optB88-vdW": [-11.9, -9.5, -8.1], "spread": [1.8, 1.7, 1.4]}, "other_reactions": [{"equation": "Ru(EtCp)₂ → Ru(EtCp)* + EtCp*", "doubts": ["Some of these results are doubtful; see the notes after them."], "r²SCAN+rVV10": {"top_eV": 1.25, "reaction_energy_eV": 0.38}, "notes_on_the_results": {"doubts": ["At 250 °C its product mostly falls back.", "Its saddle is DFT's version of a proposed path's top, and wasn't joined to the reactants and the product, so a higher one may lie on the way.", "On its path the molecule comes near its periodic image, so the values include that contact."]}}], "notes_on_the_results": {"doubts": ["The bound molecule comes within 2.9 Å of its periodic image, so its energy includes that contact."]}}, "SiOCH": {"cell": "1.45 nm², 109 atoms before the gas, 1×1 k-points and 540 eV", "whole_molecule": {"held_by": "no bond or hydrogen bond, going by distances", "shortest_distances_Å": {"its C to the face's H": 2.1}, "bader_charge_of_the_bound_molecule_e": 0.03, "binding_energy_eV": {"r²SCAN+rVV10": -0.84, "rev-vdW-DF2": -0.77, "optB88-vdW": -1.1, "HSE06-D3(BJ)": -0.97, "ωB97M-V": -0.9, "spread": "0.33 eV (39%)"}, "vibrations": "calculated", "desorption": {"log10_prefactor_per_second_at_250_C": 17.3, "log10_rate_constant_per_second": {"r²SCAN+rVV10": [8.6, 10.3, 11.4], "rev-vdW-DF2": [9.3, 10.9, 11.9], "optB88-vdW": [5.5, 7.8, 9.3], "HSE06-D3(BJ)": [7.0, 9.0, 10.3], "ωB97M-V": [7.8, 9.6, 10.8], "spread": [3.8, 3.1, 2.6]}}}, "fastest_reaction_by_r²SCAN+rVV10_at_250_C": {"equation": "O–H* + Ru(EtCp)₂ → O–Ru(EtCp)* + EtCpH", "doubts": ["Some of these results are doubtful; see the notes after them."], "sort": "exchange of its EtCp with the face's O–H", "lengths_at_its_top_Å": {"O–H, parting": 1.24, "H–C, forming": 1.35, "Ru–O, forming": 2.17}, "barrier_eV": {"r²SCAN+rVV10": 2.02, "rev-vdW-DF2": 1.98, "optB88-vdW": 1.91, "HSE06-D3(BJ)": 2.21, "ωB97M-V": 2.35, "spread": "0.44 eV (22%)"}, "top_eV": {"r²SCAN+rVV10": 1.18, "rev-vdW-DF2": 1.2, "optB88-vdW": 0.81, "HSE06-D3(BJ)": 1.24, "ωB97M-V": 1.44, "spread": "0.63 eV (53%)"}, "reaction_energy_with_the_by_product_in_the_gas_eV": {"r²SCAN+rVV10": 1.98, "rev-vdW-DF2": 1.89, "optB88-vdW": 1.57, "HSE06-D3(BJ)": 1.96, "ωB97M-V": 2.02, "spread": "0.45 eV (23%)"}, "desorption_barrier_of_the_by_product_eV": {"r²SCAN+rVV10": 1.73, "rev-vdW-DF2": 1.62, "optB88-vdW": 1.71, "HSE06-D3(BJ)": 1.57, "ωB97M-V": 1.57, "spread": "0.16 eV (9%)"}, "vibrations": "calculated", "log10_prefactor_per_second_at_250_C": 12.2, "notes_on_the_results": {"doubts": ["A stretch of its way has no located saddle, and a higher one may lie there."]}}, "log10_rate_of_the_fastest_reaction_per_site_per_second": {"r²SCAN+rVV10": [-18.6, -14.5, -11.5], "rev-vdW-DF2": [-17.8, -13.6, -10.9], "optB88-vdW": [-13.9, -10.6, -8.3], "HSE06-D3(BJ)": [-18.7, -14.3, -11.4], "ωB97M-V": [-19.5, -15.1, -12.5], "spread": [5.6, 4.5, 4.2]}}}, "co_reactant_on_the_clean_surface": {"H-covered Co": {"cell": "0.84 nm², 80 atoms before the gas, 3×3 k-points and 510 eV", "whole_molecule": {"held_by": "no bond or hydrogen bond, going by distances", "shortest_distances_Å": {"its H to the face's Co": 3.31}, "bader_charge_of_the_bound_molecule_e": -0.01, "binding_energy_eV": {"r²SCAN+rVV10": -0.04, "rev-vdW-DF2": -0.05, "optB88-vdW": -0.06, "spread": "0.02 eV"}, "vibrations": "calculated", "desorption": {"log10_prefactor_per_second_at_250_C": 11.3, "log10_rate_constant_per_second": {"r²SCAN+rVV10": [11.8, 11.7, 11.6], "rev-vdW-DF2": [11.8, 11.7, 11.6], "optB88-vdW": [11.6, 11.5, 11.5], "spread": [0.2, 0.2, 0.1]}}}, "fastest_reaction_by_r²SCAN+rVV10_at_250_C": {"equation": "H₂ → H* + H*", "doubts": ["Some of these results are doubtful; see the notes after them."], "sort": "scission of its H–H bond", "lengths_at_its_top_Å": {"H–H, parting": 1.48}, "bader_charge_of_the_gas's_atoms_at_its_end_e": -0.21, "barrier_eV": {"r²SCAN+rVV10": 1.22, "rev-vdW-DF2": 1.39, "optB88-vdW": 1.5, "spread": "0.28 eV (23%)"}, "top_eV": {"r²SCAN+rVV10": 1.17, "rev-vdW-DF2": 1.34, "optB88-vdW": 1.44, "spread": "0.27 eV (23%)"}, "reaction_energy_eV": {"r²SCAN+rVV10": 1.11, "rev-vdW-DF2": 1.27, "optB88-vdW": 1.37, "spread": "0.26 eV (23%)"}, "vibrations": "calculated", "log10_prefactor_per_second_at_250_C": 9.1, "notes_on_the_results": {"doubts": ["By r²SCAN+rVV10 at 250 °C its H could return within a second, so its rate holds only if that H is carried off."]}}, "log10_rate_of_the_fastest_reaction_per_site_per_second": {"r²SCAN+rVV10": [-10.6, -7.9, -6.1], "rev-vdW-DF2": [-12.6, -9.5, -7.4], "optB88-vdW": [-13.7, -10.4, -8.2], "spread": [3.1, 2.5, 2.1]}}}, "co_reactant_on_what_the_precursor_leaves_at_250_C": {"SiOCH": {"the_fragment": "It's the product of O–H* + Ru(EtCp)₂ → O–Ru(EtCp)* + EtCpH. The fragment is taken as given. By r²SCAN+rVV10 at 250 °C and 10 Pa it forms at 10^-14.5 s⁻¹ for each site. That first reaction has doubts of its own. An atom that is called the face's may be the fragment's.", "cell": "1.45 nm², 125 atoms before the gas, 1×1 k-points and 540 eV", "whole_molecule": {"held_by": "2 bonds between its H and the face's Ru", "shortest_distances_Å": {"its H to the face's Ru": 1.72}, "its_most_stretched_bond": "H–H, by 15%", "bader_charge_of_the_bound_molecule_e": -0.03, "binding_energy_eV": {"r²SCAN+rVV10": -0.53, "rev-vdW-DF2": -0.43, "optB88-vdW": -0.41, "HSE06-D3(BJ)": -0.53, "ωB97M-V": -0.49, "spread": "0.12 eV (23%)"}, "vibrations": "calculated", "desorption": {"log10_prefactor_per_second_at_250_C": 15.3, "log10_rate_constant_per_second": {"r²SCAN+rVV10": [10.1, 11.1, 11.8], "rev-vdW-DF2": [11.3, 12.1, 12.6], "optB88-vdW": [11.5, 12.2, 12.7], "HSE06-D3(BJ)": [10.1, 11.1, 11.8], "ωB97M-V": [10.6, 11.5, 12.1], "spread": [1.4, 1.1, 0.9]}}}, "fastest_reaction_by_r²SCAN+rVV10_at_250_C": {"equation": "Ru(EtCp)* + H₂ → RuH* + EtCpH", "doubts": ["Some of these results are doubtful; see the notes after them."], "sort": "transfer of its hydrogen to the fragment's EtCp", "lengths_at_its_top_Å": {"H–H, parting": 2.02, "H–C, forming": 1.5, "Ru–H, forming": 1.54}, "reaction_energy_with_the_by_product_in_the_gas_eV": {"r²SCAN+rVV10": 3.14, "rev-vdW-DF2": 3.48, "optB88-vdW": 3.49, "HSE06-D3(BJ)": 3.05, "ωB97M-V": 3.08, "spread": "0.44 eV (14%)"}, "the_same_with_the_product_settled_to_a_lower_form_which_the_rates_do_not_use_eV": {"r²SCAN+rVV10": 3.03, "rev-vdW-DF2": 3.35, "optB88-vdW": 3.36, "HSE06-D3(BJ)": 2.93, "ωB97M-V": 2.91, "spread": "0.45 eV (15%)"}, "desorption_barrier_of_the_by_product_eV": {"r²SCAN+rVV10": 3.23, "rev-vdW-DF2": 3.51, "optB88-vdW": 3.51, "HSE06-D3(BJ)": 3.06, "ωB97M-V": 2.91, "spread": "0.60 eV (19%)"}, "vibrations": "calculated", "log10_prefactor_per_second_at_250_C": 13.3, "notes_on_the_results": {"doubts": ["By r²SCAN+rVV10 at 250 °C its product mostly falls back, so its rate rests on the assumed further step, and would be higher if that is quicker.", "Another proposed path, which might be lower, came to nothing in DFT.", "The total spin changes on its way, and that crossing wasn't calculated."]}}, "other_reactions": [{"equation": "Ru(EtCp)* + H₂ → RuH(EtCp)* + H*, with that H on an atom that held the fragment", "doubts": ["Some of these results are doubtful; see the notes after them."], "r²SCAN+rVV10": {"reaction_energy_eV": 0.22}, "notes_on_the_results": {"doubts": ["At 250 °C its product mostly falls back.", "Its reaction energy is that of a lower form of the product, to which no way was calculated."]}}]}}, "comparison": {"about": "These are calculated steps on ideal slabs, and no forecast of whether or where a film grows, even where the methods agree. A rule that we built on such steps called 22 of 50 published cases of selective deposition rightly (44%), where always saying “no selectivity” gets 25. What follows comes from the same states as the rates above. The precursor's uptake is how often an empty site gains it for at least a second. Where the bound molecule stays that long, every collision is assumed to count, less any that a calculated saddle before that state turns back. Otherwise it's the collisions times the chance of its likeliest reaction that leaves its central atom there. It has a range where a product can fall back or carry that atom off, or where the whole molecule, if it ignored its neighbours, would fill most sites but leaves within a second, as the further step that uses that state up takes a second or no time. Where r²SCAN+rVV10 has a by-product leave within that second, its calculated exit is the further step, and gives no range.", "log10_of_the_precursor's_uptake_on_H-covered Co_over_that_on_SiOCH": {"r²SCAN+rVV10": ["2.5 to 6.5", 4.5, 3.0], "rev-vdW-DF2": ["1.2 to 4.2", 2.4, 1.4], "optB88-vdW": ["-1.3 to 18.1", 1.1, 0.2], "spread": [13.9, 3.4, 2.8]}, "at_250_C": "By r²SCAN+rVV10, on H-covered Co the precursor is taken up by reacting (Ru(EtCp)₂ → C₁₄H₁₇Ru* + H*, by C–H scission), at about 10^-10 s⁻¹. On H-covered Co that holds only if the H that it loses doesn't return, which is unlikely unless it reacts further, as the step is uphill in free energy even with that H gone as H₂. On H-covered Co every H is taken to stay, but some may leave as H₂ at this temperature, and the uptake at the freed atoms, which is left out, could be far faster and so overturn any lead of the other face's. On SiOCH the precursor is taken up by reacting (O–H* + Ru(EtCp)₂ → O–Ru(EtCp)* + EtCpH), at under 10^-10 s⁻¹. On SiOCH part of that reaction's way has no calculated top, so the rate may be too high. Its calculated uptake is at least tenfold faster on H-covered Co by all 3 methods. It's under 10^-4 s⁻¹ on both by all 3 methods."}, "run_times": {"about": "Measured hours of all the calculations that this pair draws on, most of which other records share. A card is a GPU.", "programs": ["dft", "dft", "PET-MAD-S 1.6.0", "PET-OMat-S 1.0.0", "dft-python", "simple-dftd3 1.7"], "r²SCAN+rVV10": {"core_hours": 1586.01, "card_hours": 0.04}, "rev-vdW-DF2": {"core_hours": 34.26}, "optB88-vdW": {"core_hours": 36.22}, "HSE06-D3(BJ)": {"core_hours": 10.07, "card_hours": 0.12}, "ωB97M-V": {"core_hours": 32.08, "card_hours": 0.28}, "searches, and other runs": {"core_hours": 231.61, "card_hours": 0.11}}}